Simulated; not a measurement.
{"step": "Rh(acac)3* + O* → Rh(CH3C(O)CHC(CH2)O)(acac)2* + OH*", "abbreviations": {"acac": "acetylacetonate, C5H7O2"}, "face": "Rh(100)", "about": "Part of a network of reactions for the thermal atomic layer deposition of Rh on itself. The slab was cut from the crystal at rev-vdW-DF2's lattice (a = 3.811 Å), and is 7.6 Å thick, with its lowest 60% of atoms held. In rev-vdW-DF2 its surface energy is 14% above that of the lowest face that was tried, (111). In rev-vdW-DF2's tests of this slab with Cl, CO and an adatom, a finer k-mesh than the energies' moved an energy of adsorption by up to 0.01 eV (0.6%), a wider cell (where the site was the same) by 0.007 eV (0.4%), and more held layers by 0.02 eV (1.1%), where the percentages are of those energies' mean size.", "method": "Plane-wave PAW DFT in our DFT code. rev-vdW-DF2 made the structures and vibrations, from starts that learned potentials proposed, and r²SCAN+rVV10, optB88-vdW and RPBE are single points on those structures. optB88-vdW is close kin to rev-vdW-DF2, so their agreement shows little, and RPBE has no dispersion, so it binds large fragments too weakly. A star marks what is adsorbed. Each fragment is alone in its cell on a clean face, where a film that grows is crowded and rough. Energies are electronic, with no zero-point energy unless they say so. The slab is Rh125, with its lowest 75 atoms held, in a cell of 1.82 nm² by 27.5 Å, with a dipole correction. Its k-mesh is 2×2 shifted for structures and 3×3 shifted for energies, which are extrapolated from a Gaussian smearing of 0.2 eV. Each energy had a search for lower electronic states. rev-vdW-DF2's also tested for a magnet, and the other methods have spin only where it found one. Wavenumbers are with the slab held still, so by the reduced mass the stretch of a bond to one of its atoms is too low, by up to about half where that atom is much the lighter. Reactants and products are each at their lowest found, and apart, from runs that aren't among those timed here. For a metal complex that any cycle doses, a whole silane, H2, O2, O3 and N2O, that is only among the forms in which it lands from the gas. Atoms count as bonded within 1.22 times the sum of their covalent radii plus 0.1 Å, and hollows of different stacking aren't told apart.", "search": "The learned potential PET-MAD began 18 scans and 40 guesses with the bonds half made, and refined the lowest, which it also tried at 24 other places. Another learned potential climbed from 32 copies of the lowest tops. DFT tried 2 of the lowest paths, and a lower one may exist. Moves between sites and conformers are taken to be faster than the step. One calculator jumped between all these structures, which is the likely cause of any warning on its trajectory's energy.", "known_errors": ["Against 15 barriers of small molecules on Ru, Rh, Ir and NiAl, derived from measurements (three are those of functionals that match molecular beams, one of them RPBE), the mean absolute error was 0.41 eV (46% of the mean size) in rev-vdW-DF2, 0.50 (55%) in r²SCAN+rVV10, 0.35 (39%) in optB88-vdW and 0.16 (18%) in RPBE. On average rev-vdW-DF2 put the 7 from the gas 0.56 eV (77%) too low, the 5 splittings on the surface 0.29 eV (31%) too low and the 3 recombinations 0.28 eV (22%) too high. In rev-vdW-DF2, 29 differences between them of over 0.2 eV (0.87 on average) were 58% off, and 86% had the right sign. So rev-vdW-DF2 missed our pass mark (0.2 eV and 25%, with differences under 50% off and 85% right in sign). RPBE met it. Trends between faces are barely tested. No measured case had a halogen, a precursor or a large ligand, or was on Mo or a silicide.", "In all 26 whole reactions that were checked against tabulated enthalpies (of metal halides, carbonyls and RuO₄), all four methods put the way from the gaseous precursor to the film too far uphill, by a mean 1.6 to 1.9 eV a molecule (47% to 57% of the mean size). Their spread doesn't show this error, and how it's shared among the steps is unknown.", "A random 162 steps were searched again on PET-MAD alone, about three times as hard and from another seed. In rev-vdW-DF2 its top was over 0.1 eV lower (about 14% of a typical barrier) in 24, and that much higher in 11. Only 10 of the lower ones were converged saddles that lead to the products, and those were at most 0.5 eV lower.", "As a test of the program alone, VASP made r²SCAN+rVV10 single points on the same structures for 1099 steps of smaller fragments without spin. Its barriers differed from our DFT code's by a mean 0.004 eV (0.6% of their mean size), and by at most 0.03."], "outcome": "The top is a saddle that was converged on DFT's forces, with a negative curvature along its mode. DFT relaxations from its two sides gave the structures before and after it. Those could stop at 0.05 eV/Å, so either may be a shelf and no true minimum.", "top_above_the_reactants_eV": {"rev-vdW-DF2": 0.86, "r²SCAN+rVV10": 0.94, "optB88-vdW": 0.91, "RPBE": 0.75, "range": "0.19 eV, 22% of their mean size (0.08 eV without RPBE)"}, "reaction_energy_eV": {"rev-vdW-DF2": -1.97, "r²SCAN+rVV10": -2.3, "optB88-vdW": -1.87, "RPBE": -0.74, "range": "1.56 eV, 91% of their mean size (0.43 eV without RPBE)", "signs": "agree"}, "rates": {"about": "By transition-state theory, at kT/h over the highest in free energy of the top and the two sides, with no tunnelling, diffusion or count of equivalent paths. Where two fragments meet, a constant is per site, and is to be multiplied by both coverages. The adsorbate's atoms vibrate harmonically on a rigid slab, with imaginary modes and those under 50 cm⁻¹ raised to that, which understates the entropy of what is loosely bound.", "°C": [200, 300, 400], "forward": {"rev-vdW-DF2_zero_point_change_to_the_top_eV": -0.1, "rev-vdW-DF2_prefactor_over_the_top_at_300_°C_per_s": "3.0e+12", "log10_rate_constant_per_s": {"rev-vdW-DF2": [4.3, 5.8, 6.8], "r²SCAN+rVV10": [3.5, 5.1, 6.2], "optB88-vdW": [3.9, 5.4, 6.4], "RPBE": [5.5, 6.8, 7.6], "range": [2.0, 1.7, 1.4], "range_without_RPBE": [0.8, 0.7, 0.6]}}, "backward": {"rev-vdW-DF2_zero_point_change_to_the_top_eV": -0.07, "rev-vdW-DF2_prefactor_over_the_top_at_300_°C_per_s": "1.4e+14", "log10_rate_constant_per_s": {"rev-vdW-DF2": [-15.3, -10.2, -6.5], "r²SCAN+rVV10": [-19.7, -13.8, -9.6], "optB88-vdW": [-14.8, -9.7, -6.2], "RPBE": [-1.0, 1.6, 3.5], "range": [18.7, 15.4, 13.1], "range_without_RPBE": [4.9, 4.1, 3.4]}}}, "in_rev-vdW-DF2": {"apart": {"Rh(acac)3*": "C to 1 Rh (×5); O to 1 Rh (×2)", "O*": "O to 4 Rh", "Rh(CH3C(O)CHC(CH2)O)(acac)2*": "Rh to 1 Rh; C to 1 Rh (×6); O to 1 Rh (×4); C to 2 Rh (×2)", "OH*": "O to 2 Rh"}, "along_the_path": {"before": {"eV_against_the_top_on_the_structures_mesh": -0.76, "parting_C11–H14_Å": 1.1, "forming_H14–O44_Å": 2.23, "bonded": "C to 1 Rh (×4); O to 1 Rh (×2); O to 2 Rh"}, "top": {"eV_against_the_top_on_the_structures_mesh": 0.0, "parting_C11–H14_Å": 1.35, "forming_H14–O44_Å": 1.36, "bonded": "C to 1 Rh (×5); O to 1 Rh (×2); O to 2 Rh"}, "after": {"eV_against_the_top_on_the_structures_mesh": -0.91, "parting_C11–H14_Å": 2.56, "forming_H14–O44_Å": 0.98, "bonded": "C to 1 Rh (×5); O to 1 Rh (×2); O to 2 Rh"}}, "at_the_top": {"bonds_to_the_slab_Å": {"C8–Rh(s)": [2.2], "C10–Rh(s)": [2.09], "C11–Rh(s)": [2.32], "O15–Rh(s)": [2.15], "C36–Rh(s)": [2.23], "C38–Rh(s)": [2.08], "O43–Rh(s)": [2.24], "O44–Rh(s)": [1.95, 1.98]}, "own_bonds_Å": {"C2–C6": 1.5, "Rh1–O7": 2.02, "C6–O7": 1.27, "C6–C8": 1.44, "C8–C10": 1.48, "C10–C11": 1.47, "C11–H14": 1.35, "Rh1–O15": 2.01, "C10–O15": 1.36, "C16–C20": 1.51, "Rh1–O21": 2.01, "C20–O21": 1.28, "C20–C22": 1.4, "C22–C24": 1.4, "C24–C25": 1.51, "Rh1–O29": 2.01, "C24–O29": 1.28, "C30–C34": 1.51, "Rh1–O35": 2.01, "C34–O35": 1.27, "C34–C36": 1.44, "C36–C38": 1.49, "C38–C39": 1.52, "Rh1–O43": 2.02, "C38–O43": 1.38}, "bader_charge_e": -1.08, "bader_charges_e": {"Rh1": 1.41, "C2": 0.01, "C6": 0.78, "O7": -1.05, "C8": -0.12, "C10": 0.51, "C11": -0.21, "O15": -1.01, "C16": 0.02, "C20": 0.74, "O21": -1.05, "C22": -0.05, "C24": 0.75, "C25": 0.02, "O29": -1.05, "C30": 0.01, "C34": 0.76, "O35": -1.05, "C36": -0.12, "C38": 0.48, "C39": 0.01, "O43": -0.99, "O44": -0.84}, "work_function_eV": {"clean": 5.37, "with_it": 4.03}, "d_band_centre_of_the_bonded_atoms_when_clean_eV": -1.69, "largest_move_of_a_slab_atom_Å": 0.14, "wavenumbers_cm-1": "1437i 4i 40 42 50 64 69 82 86 87 94 96 113 135 154 167 175 178 190 197 206 212 220 229 236 245 251 255 260 273 283 314 320 333 347 374 378 397 423 433 443 453 482 492 515 516 541 563 575 585 610 621 624 634 653 664 675 682 770 787 790 839 845 863 891 904 927 939 958 965 983 989 992 1004 1006 1007 1013 1018 1018 1078 1133 1157 1183 1191 1193 1193 1246 1257 1327 1331 1336 1338 1347 1348 1357 1383 1385 1392 1396 1396 1403 1408 1411 1415 1421 1422 1428 1456 1460 1490 1512 1542 2884 2917 2921 2930 2939 2952 2955 2956 2957 2979 2982 2984 3014 3014 3017 3027 3053 3055 3057 3112", "structure_Å": "Rh1 0.00 0.00 3.51; C2 2.71 3.30 3.22; H3 2.84 3.41 4.30; H4 3.62 2.82 2.82; H5 2.61 4.29 2.74; C6 1.52 2.42 2.96; O7 1.54 1.30 3.55; C8 0.42 2.93 2.16; H9 0.33 4.02 2.26; C10 -0.90 2.28 2.03; C11 -2.12 3.03 2.37; H12 -2.97 2.38 2.62; H13 -1.93 3.78 3.15; H14 -2.55 4.08 1.65; O15 -1.01 0.92 2.03; C16 1.71 -1.61 7.08; H17 1.39 -2.66 6.99; H18 2.75 -1.56 6.74; H19 1.64 -1.31 8.13; C20 0.84 -0.76 6.19; O21 0.98 -1.01 4.94; C22 -0.01 0.20 6.75; H23 0.00 0.28 7.84; C24 -0.88 1.06 6.07; C25 -1.76 2.01 6.85; H26 -1.54 1.99 7.92; H27 -1.64 3.03 6.47; H28 -2.82 1.73 6.69; O29 -1.04 1.14 4.80; C30 -2.75 -3.26 3.19; H31 -2.80 -3.45 4.27; H32 -3.67 -2.73 2.90; H33 -2.71 -4.21 2.64; C34 -1.55 -2.39 2.91; O35 -1.54 -1.29 3.55; C36 -0.48 -2.89 2.08; H37 -0.46 -4.00 2.10; C38 0.90 -2.33 2.00; C39 1.98 -3.08 2.76; H40 2.98 -2.72 2.47; H41 1.93 -4.16 2.55; H42 1.85 -2.90 3.84; O43 1.05 -0.96 2.08; O44 -2.88 5.39 1.43; Rh(s) 1.19 2.85 0.10; Rh(s) -1.53 2.86 0.12; Rh(s) -1.54 0.14 0.10; Rh(s) -1.50 -2.57 0.11; Rh(s) 1.17 -2.59 -0.04; Rh(s) 1.23 0.08 0.11; Rh(s) -4.28 5.53 0.09; Rh(s) -1.47 5.58 0.06"}}, "notes": ["Rh(acac)3* is taken as it lands from the gas, with no full bond from its Rh to the slab. A form with one may be much lower, and may be the one in which it lands on another face.", "Whatever has over nine atoms other than H is in a wider cell than the rest. Each energy is taken against its own cell's clean slab."], "run_times": ["a search for a fragment's poses with the learned potential PET-MAD (168 atoms): 4,399 s on 16 vCPUs (Intel Xeon).", "a search for a step's saddles with the learned potential PET-MAD (169 atoms): 2,093 s on 16 vCPUs (AMD EPYC).", "rev-vdW-DF2 search for a saddle and its ends in our DFT code, with the learned potential PET-MAD choosing the steps (169 atoms): 3,123 s on 16 vCPUs (Intel Xeon).", "rev-vdW-DF2 relaxation of a slab in our DFT code (125 atoms): 209 s on 16 vCPUs (Intel Xeon).", "a run of our DFT code that needed more memory, 2 runs (125 to 169 atoms): 443 to 1,071 s each on 16 vCPUs (Intel Xeon).", "rev-vdW-DF2 single point on a slab in our DFT code, with a search for lower electronic states, 2 runs (125 to 169 atoms): 493 to 957 s each on 32 vCPUs (AMD EPYC, Intel Xeon).", "r²SCAN+rVV10 single point on a slab in our DFT code, with a search for lower electronic states, 2 runs (125 to 169 atoms): 551 to 568 s each on 16 vCPUs (AMD EPYC, Intel Xeon).", "optB88-vdW single point on a slab in our DFT code, with a search for lower electronic states, 2 runs (125 to 169 atoms): 157 to 224 s each on 16 vCPUs (AMD EPYC).", "RPBE single point on a slab in our DFT code, with a search for lower electronic states, 2 runs (125 to 169 atoms): 101 to 175 s each on 16 vCPUs (AMD EPYC).", "rev-vdW-DF2 single point on a slab in our DFT code, with a search for lower electronic states (125 atoms): 273 s on 16 vCPUs (Intel Xeon).", "searches for saddles and their ends with a learned potential, and not DFT (169 atoms): 38 s on one shared H100.", "rev-vdW-DF2 force constants of an adsorbate by finite differences in our DFT code, 8 runs (169 atoms): 1,478 to 6,594 s each on 16 vCPUs (AMD EPYC, Intel Xeon)."]}